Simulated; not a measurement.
{"formula": "Ca2MnTaO6", "space_group": "P2_1/m", "property": "surface energy and band edges", "of": {"face": "(0 1 0)", "terminations": ["Ca2O2, with 2 O at 1.54 Å beneath it as cut", "2 O, with MnTa at 0.37 Å beneath it as cut"]}, "method": {"name": "r²SCAN+U (U = 1.7 eV on Mn) on a slab, with HSE06 for the band edges that are marked so", "program": "dft", "known_error": "Magnets with a gap are untested, and on ten faces of other crystals ionisation energies were on average 0.8 eV too low in r²SCAN and 0.4 eV off in HSE06, and up to 1.7 and 1.1 too low. No slab in those tests had a U."}, "notes": ["The slab was started in the crystal's magnetic order, and no other was tried at the face.", "The band edges are the crystal's own, and leave out the face's states in the gap, which either side may hold.", "The moments are sizes, for each element's outermost atoms, however deep those lie. Each is within a sphere whose radius is about 0.4 of its atom's shortest bond, so a change in that bond at the face changes the value by that alone.", "The cut breaks 19.4 Ca–O (2.36 to 2.75 Å), 3.2 Mn–O (1.98 Å) and 3.2 Ta–O (1.98 Å) bonds per nm², for the two new faces together.", "The slab's two sides differ, so its energy and stress are their means, and any pair of numbers is in the order of the terminations.", "The slab is bare and stoichiometric. A learned potential (PET-OMat) chose its cut and starting positions, from which r²SCAN+U relaxed it, with its middle held. A reconstruction may have been missed.", "The values leave out spin–orbit coupling.", "The remaining notes are on the crystal's structure and ground state.", "A real form can lie above another if it is made at high pressure or temperature. DFT can also misrank two forms, as r²SCAN puts rutile above anatase, and hcp Co above bcc.", "In our tests on oxides, the gap in r²SCAN with a U missed measured ones by 0.5 eV on average, and was about as often too wide as too narrow.", "r²SCAN+U can choose the wrong magnetic order, or give one to a crystal that really has none."], "caution": "Some of these results are doubtful; see the notes after them.", "values": {"mean_surface_energy_J_per_m2": 1.32, "ionisation_energy_eV": [3.41, 5.32], "electron_affinity_eV": [2.36, 4.27], "ionisation_energy_hse06_eV": [4.21, 6.14], "electron_affinity_hse06_eV": [1.77, 3.7], "filled_surface_states_above_valence_top_eV": 0.12, "mean_tensile_surface_stress_averaged_over_directions_N_per_m": 1.8, "outer_atoms_move_out_from_slab_middle_A": [{"Ca": -0.24, "O": {"least": -0.09, "greatest": 0.03}}, {"O": {"least": -0.19, "greatest": 0.04}}], "moment_within_spheres_of_topmost_atoms_μB": [{"Mn": 3.32}, {"Mn": 3.29}], "their_moment_within_spheres_in_the_crystal_μB": [{"Mn": 3.39}, {"Mn": 3.39}]}, "structure": {"cell": {"a": 5.46, "b": 7.622, "c": 5.68, "beta": 94.12}, "sites": [["Ca", "2e", 0.0058, 0.25, 0.4323], ["Ca", "2e", 0.4818, 0.25, 0.9527], ["Mn", "2a", 0, 0, 0], ["Ta", "2d", 0.5, 0, 0.5], ["O", "2e", 0.5976, 0.25, 0.5288], ["O", "2e", 0.9078, 0.25, 0.0242], ["O", "4f", 0.2193, 0.0476, 0.6855], ["O", "4f", 0.296, 0.0481, 0.2025]], "relaxed_in": "r²SCAN+U (U = 1.7 eV on Mn)", "starting_structure": "a calculated one from the Materials Project", "slab": {"atoms": 120, "thickness_A": 22.9, "surface_cell": {"a": 5.46, "b": 11.36, "gamma": 94.1}}}, "ground_state": {"method": "r²SCAN+U", "program": "dft", "energy_above_hull_meV_per_atom": 13, "magnetic_order": "antiferromagnetic"}, "notes_on_the_results": {"notes": ["In HSE06 the crystal and the slab may have their open shells in different states, so its band edges are less sure.", "In the slab's middle, the orbitals that have a U started from the crystal's own filling. Near its faces they went on from a thinner slab's, which had started from that too. The free atoms were slightly shaken. Some or all of the outer Mn ions ended in another filling than the crystal's. The outer ions' other fillings weren't searched, and one may lie lower.", "The remaining notes are on the crystal's structure and ground state.", "The crystal lies 13 meV per atom above another structure of this formula, one built by analogy with a form of Ca₂CrTaO₆, in space group P-1."]}, "run_times": {"this_property": ["The learned potential PET-OMat, first guess at the structure, which DFT may not use (40 atoms): 17 s on 4 vCPUs (Intel Xeon).", "The learned potential PET-OMat, screening and relaxations of candidate slabs, 4 runs: from 77 s (at most 96 atoms, 1 face) to 14 min (at most 200 atoms, 10 faces) on 16 vCPUs, summing to 23 min.", "r²SCAN+U relaxation in a fixed cell, 9 runs (spin-polarised): from 93 s (40 atoms, 36 k-points, 6 steps) to 17 min (240 atoms, 4 k-points, cell with vacuum, 7 steps) on 16 vCPUs, summing to 51 min.", "r²SCAN+U single point, 16 runs (spin-polarised): from 20 s (40 atoms, 36 k-points) to 7.4 min (120 atoms, 18 k-points, cell with vacuum) on 16 vCPUs, summing to 45 min.", "r²SCAN+U single point, 2 runs (spin-polarised, cell with vacuum): 11 min (80 atoms, 80 k-points) and 11 min (240 atoms, 9 k-points) on 32 vCPUs (AMD EPYC).", "r²SCAN+U single point with band energies (240 atoms, 9 k-points, bands at 14 k-points, spin-polarised, cell with vacuum): 23 min on 32 vCPUs (AMD EPYC).", "r²SCAN+U single point with band energies, 2 runs (spin-polarised): 17 s (40 atoms, 16 k-points, bands at 1 k-point) and 14 min (120 atoms, 18 k-points, bands at 22 k-points, cell with vacuum) on 16 vCPUs (AMD EPYC).", "HSE06 single point with band energies (40 atoms, 16 k-points, bands at 4 k-points, spin-polarised): 96 s on 16 vCPUs (AMD EPYC).", "HSE06 single point, out of memory (160 atoms, 4 k-points, spin-polarised, cell with vacuum): 1.9 min on 16 vCPUs (AMD EPYC).", "HSE06 single point (80 atoms, 6 k-points, spin-polarised, cell with vacuum): 77 min on 32 vCPUs (AMD EPYC).", "Together these used 102 vCPU-hours.", "These runs were for 4 cuts of its faces together."]}}